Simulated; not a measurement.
{"formula": "BaCu2S2", "space_group": "I4/mmm", "property": "Bader charges", "method": {"name": "r²SCAN, with Bader's analysis of the density", "program": "our DFT code", "known_error": "In our tests on over 100 crystals, our DFT code's and VASP's mean charges of an element differed by 0.01 e in the median, and by about 0.3 e at most, in perchlorates, where our DFT code's match a calculation with all the electrons."}, "notes": ["A Bader charge is not an oxidation state: in a salt it's usually smaller, and in an alloy it also counts how the atoms share the space.", "Our own script averages the atoms' charges, and gives any maximum of the density on a bond between two like atoms of a non-metal or metalloid to those atoms.", "The remaining notes are on the crystal's structure and ground state.", "A real form can lie above another if it is made at high pressure or temperature. DFT can also misrank two forms, as r²SCAN puts rutile above anatase, and hcp Co above bcc.", "r²SCAN puts Cu's and Ag's filled d levels too high, so such a compound's gap is typically 0.6 to 1.1 eV too narrow, and can close."], "values": {"mean_charges_e": {"Ba": 1.42, "Cu": 0.45, "S": -1.16}, "mean_basin_volumes_Å3": {"Ba": 24.9, "Cu": 12.5, "S": 22.8}}, "structure": {"cell": {"a": 3.888, "c": 12.639}, "sites": [["Ba", "2a", 0, 0, 0], ["Cu", "4d", 0, 0.5, 0.25], ["S", "4e", 0, 0, 0.3599]], "relaxed_in": "r²SCAN", "starting_structure": "a calculated one from the Materials Project"}, "ground_state": {"method": "r²SCAN", "program": "our DFT code", "energy_above_hull_meV_per_atom": 19, "magnetic_order": "none"}, "notes_on_the_results": {"notes": ["The remaining notes are on the crystal's structure and ground state.", "The crystal lies 19 meV per atom above another structure of this formula, one from our own calculations in space group P2_1/c."]}, "run_times": {"this_property": ["Our DFT code, r²SCAN single point with Bader charges (5 atoms, 400 k-points): 5 s on 4 vCPUs (AMD EPYC)."]}}